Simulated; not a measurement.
{"formula": "Sr2Rh4AuSn3", "space_group": "P-4m2", "property": "plasma frequency and Fermi velocity", "method": {"name": "r²SCAN", "program": "The DFT code and BoltzTraP2 26.3.1", "known_error": "In our tests on 28 metals, its plasma frequencies missed the measured ones by 13% in the median and were mostly too high, most of all in the magnets Fe and FeSn, at 1.7 and 2.6 times the measured."}, "notes": ["BoltzTraP2 interpolated the bands from 594 irreducible k-points. The sums over the Fermi surface are at 300 K, without spin–orbit coupling. The plasma frequency is Drude's, unscreened. All electrons are taken to have one mean free path λ, which isn't calculated. Correlations that make electrons heavier are left out."], "values": {"plasma_frequency_eV": 3.15, "rms_fermi_velocity_1e5_m_per_s": 4.51, "resistivity_times_mean_free_path_1e-16_ohm_m2": 22.8, "lowest_plasma_frequency_eV": 2.34, "highest_plasma_frequency_eV": 3.48, "resistivity_times_mean_free_path_along_best_axis_1e-16_ohm_m2": 19.0, "resistivity_times_mean_free_path_along_worst_axis_1e-16_ohm_m2": 38.7}, "structure": {"cell": {"a": 4.481, "c": 10.846}, "sites": [["Sr", "2g", 0, 0.5, 0.2528], ["Rh", "1a", 0, 0, 0], ["Rh", "1b", 0.5, 0.5, 0], ["Rh", "2g", 0, 0.5, 0.635], ["Au", "1c", 0.5, 0.5, 0.5], ["Sn", "1d", 0, 0, 0.5], ["Sn", "2g", 0, 0.5, 0.8747]], "relaxed_in": "r²SCAN", "starting_structure": "a calculated one from the Alexandria database"}, "ground_state": {"method": "r²SCAN", "program": "dft", "energy_above_hull_meV_per_atom": 59, "magnetic_order": "none"}, "notes_on_the_results": {"notes": ["The plasma frequency is 3.48 eV in the ab plane and 2.34 along c, with a root mean square of 3.15. On their own k-mesh, these sums have 0.41 states per eV and atom at the Fermi level.", "The resistivity times λ is 19.0 × 10⁻¹⁶ Ω m² in the ab plane and 38.7 along c, with a harmonic mean of 22.8."]}, "run_times": {"this_property": ["r²SCAN single point with band energies (10 atoms, 196 k-points, bands at 50 k-points): 37 s on 4 vCPUs (AMD EPYC).", "r²SCAN single point with band energies, 6 runs (10 atoms, 196 k-points): from 15 s (bands at 105 k-points) to 43 s (bands at 320 k-points) on 16 vCPUs, summing to 3.2 min.", "BoltzTraP2, band interpolation and Boltzmann transport, 4 runs (10 atoms, 10 bands): from 3 s (50 irreducible k-points) to 5 s (594 irreducible k-points) on 4 vCPUs (Intel Xeon), summing to 15 s.", "Together these used 55 vCPU-minutes."]}}